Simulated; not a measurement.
{"formula": "Eu2Au3Al4Si2", "space_group": "Cmmm", "property": "Bader charges", "method": {"name": "r²SCAN, with Bader's analysis of the density", "program": "our DFT code", "known_error": "In our tests on over 100 crystals, our DFT code's and VASP's mean charges of an element differed by 0.01 e in the median, and by about 0.3 e at most, in perchlorates, where our DFT code's match a calculation with all the electrons."}, "notes": ["Sites are numbered by element in the order of the structure's list, and are given only where an element's atoms differ by 0.05 e or more.", "A Bader charge is not an oxidation state: in a salt it's usually smaller, and in an alloy it also counts how the atoms share the space.", "Our own script averages the atoms' charges, and gives any maximum of the density on a bond between two like atoms of a non-metal or metalloid to those atoms.", "Electrons between the atoms, as in an electride, count as an atom's unless the density has a maximum there.", "The values leave out spin–orbit coupling.", "The remaining notes are on the crystal's structure and ground state.", "r²SCAN puts Eu's filled 4f levels too high, which narrows the gap of a compound of divalent Eu or closes it, and its volume can be 5% too small.", "r²SCAN can choose the wrong magnetic order in a metal."], "structure": {"cell": {"a": 4.181, "b": 24.26, "c": 4.325}, "sites": [["Eu", "4i", 0, 0.1773, 0], ["Au", "2a", 0, 0, 0], ["Au", "4j", 0, 0.3773, 0.5], ["Al", "4i", 0, 0.4375, 0], ["Al", "4j", 0, 0.0603, 0.5], ["Si", "4j", 0, 0.2755, 0.5]], "relaxed_in": "r²SCAN", "starting_structure": "a calculated one, made by putting other elements into a structure from the Materials Project or the Crystallography Open Database and relaxing it with the learned potential PET-OMat"}, "values": {"mean_charges_e": {"Eu": 1.38, "Au": -2.94, "Al": 1.77, "Si": -0.51}, "charges_of_unlike_sites_e": {"Au1": -3.72, "Au2": -2.55}, "mean_basin_volumes_Å3": {"Eu": 19.5, "Au": 34.5, "Al": 8.3, "Si": 21.8}}, "ground_state": {"method": "r²SCAN", "program": "our DFT code", "energy_above_hull_meV_per_atom": 0, "magnetic_order": "antiferromagnetic"}, "notes_on_the_results": {"notes": ["The remaining notes are on the crystal's structure and ground state.", "Spin–orbit coupling takes the ground state's density of states at the Fermi level from 0.50 to 0.63 per eV per atom."]}, "run_times": {"this_property": ["Our DFT code, r²SCAN single point with Bader charges (22 atoms, 240 k-points, spin-polarised): 2.5 min on 16 vCPUs (Intel Xeon)."]}}